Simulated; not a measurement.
{"formula": "La2Ni4GaSi", "space_group": "P-3m1", "property": "Bader charges", "method": {"name": "r²SCAN, with Bader's analysis of the density", "program": "our DFT code", "known_error": "In our tests on over 100 crystals, our DFT code's and VASP's mean charges of an element differed by 0.01 e in the median, and by about 0.3 e at most, in perchlorates, where our DFT code's match a calculation with all the electrons."}, "notes": ["Sites are numbered by element in the order of the structure's list, and are given only where an element's atoms differ by 0.05 e or more.", "A Bader charge is not an oxidation state: in a salt it's usually smaller, and in an alloy it also counts how the atoms share the space.", "Our own script averages the atoms' charges, and gives any maximum of the density on a bond between two like atoms of a non-metal or metalloid to those atoms.", "Electrons between the atoms, as in an electride, count as an atom's unless the density has a maximum there."], "structure": {"cell": {"a": 4.088, "c": 9.875}, "sites": [["La", "2d", "1/3", "2/3", 0.2498], ["Ni", "2d", "1/3", "2/3", 0.5408], ["Ni", "2d", "1/3", "2/3", 0.9552], ["Ga", "1a", 0, 0, 0], ["Si", "1b", 0, 0, 0.5]], "relaxed_in": "r²SCAN", "starting_structure": "a calculated one from the Open Quantum Materials Database"}, "values": {"mean_charges_e": {"La": 1.44, "Ni": -0.61, "Ga": -0.14, "Si": -0.3}, "charges_of_unlike_sites_e": {"Ni1": -0.57, "Ni2": -0.65}, "mean_basin_volumes_Å3": {"La": 22.8, "Ni": 15.6, "Ga": 16.8, "Si": 18.2}}, "ground_state": {"method": "r²SCAN", "program": "our DFT code", "energy_above_hull_meV_per_atom": 23, "magnetic_order": "none"}, "run_times": {"this_property": ["Our DFT code, r²SCAN single point with Bader charges (8 atoms, 576 k-points): 26 s on 4 vCPUs (AMD EPYC)."]}}